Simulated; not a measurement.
{"formula": "MgCO3·3H2O", "space_group": "P2_1/c", "property": "band gap under pressure", "method": {"name": "r²SCAN+rVV10, from cells of slightly less and more volume with the shape and atoms relaxed, at 0 K", "program": "dft", "known_error": "In our tests of r²SCAN on nine mostly stiff crystals without moments, the gap's dE/d ln V was on average 1.0 eV from the measured one and its dE/dP 7 meV per GPa, though a soft crystal's error per GPa can be many times that."}, "notes": ["Its molecules, chains or layers are only weakly bound to one another, so the modulus, and any slope per GPa, is rough.", "The remaining notes are on the crystal's structure and ground state.", "The gap in r²SCAN+rVV10 is typically 20 to 30% too narrow, by our tests."], "structure": {"cell": {"a": 7.557, "b": 5.342, "c": 13.88, "beta": 121.47}, "sites": [["Mg", "4e", 0.1099, 0.0785, 0.352], ["H", "4e", 0.1791, 0.6309, 0.0818], ["H", "4e", 0.2838, 0.5804, 0.2122], ["H", "4e", 0.3838, 0.1657, 0.2024], ["H", "4e", 0.3663, 0.1188, 0.085], ["H", "4e", 0.4225, 0.5796, 0.8333], ["H", "4e", 0.4913, 0.1693, 0.3992], ["C", "4e", 0.1794, 0.6278, 0.4125], ["O", "4e", 0.0734, 0.6944, 0.3082], ["O", "4e", 0.153, 0.5689, 0.1398], ["O", "4e", 0.2128, 0.1002, 0.9436], ["O", "4e", 0.2528, 0.6907, 0.9849], ["O", "4e", 0.3685, 0.0877, 0.3363], ["O", "4e", 0.4651, 0.148, 0.1667]], "relaxed_in": "r²SCAN+rVV10", "starting_structure": "a measured one from the Crystallography Open Database"}, "values": {"gap_slope_with_pressure_meV_per_GPa": 138, "gap_slope_with_log_volume_eV": -5.4, "least_direct_gap_slope_with_log_volume_eV": -5.39, "hydrostatic_bulk_modulus_GPa": 39.2}, "ground_state": {"method": "r²SCAN+rVV10", "program": "dft", "energy_above_hull_meV_per_atom": 12, "band_gap_eV": 5.7, "magnetic_order": "none"}, "notes_on_the_results": {"notes": ["With 2% less and more volume (steps of 0.02 in ln V), and the shape and atoms relaxed, the pressure changes by +0.82 and −0.75 GPa, which is a bulk modulus of 39.2 GPa. Each 1% of volume changes a by 0.66%, b by 0.26% and c by 0.27%, and the angles too.", "The r²SCAN+rVV10 gap changes by +108 meV when squeezed and by −108 meV when stretched, so dE/d ln V is −5.40 eV and dE/dP is 137.7 meV per GPa.", "The least direct gap changes by +108 meV when squeezed and by −108 meV when stretched, so its dE/d ln V is −5.39 eV and its dE/dP is 137.5 meV per GPa."]}, "run_times": {"this_property": ["r²SCAN+rVV10 relaxation in a fixed cell, 7 runs (56 atoms, 105 k-points): from 23 s (1 step) to 58 s (7 steps) on 16 vCPUs (AMD EPYC), summing to 4.8 min.", "r²SCAN+rVV10 single point with band energies, 3 runs (56 atoms, 24 k-points, bands at 33 k-points): 13 s each on 16 vCPUs (AMD EPYC), summing to 39 s.", "Together these used 87 vCPU-minutes."]}}